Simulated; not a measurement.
{"formula": "Mg2HgTe3", "space_group": "Cc", "property": "point defect", "of": {"defect": "Te on Hg's site"}, "method": {"name": "r²SCAN+rVV10 supercell at one k-point, searched from several starting structures in PBEsol, corrected for its size, and set against HSE06's band edges", "program": "VASP 6.6.1, with our DFT code for the band edges and the permittivity, and pydefect 0.10.1 for the correction", "known_error": "This sort of defect wasn't checked systematically, but donors' levels deeper than 0.1 eV were 0.4 eV from measured ones on average, and anion vacancies' 0.6 eV; formation energies were 0.5 eV off for Schottky and Frenkel pairs, nearly all in halides, and a like calculation of neutral oxygen vacancies was 0.8 eV off."}, "notes": ["Charges from +4 to −2 were calculated, in a supercell of 48 atoms whose images lie 12.1 Å apart. There, at one mean-value k-point, away from Γ, VASP relaxed 25 defect structures with PBEsol, and then, with r²SCAN+rVV10, the best at each charge that the defect held. A relaxation stops, often at its first step in the second functional, once it is predicted to gain under 4 meV more in the first or 8 meV in the second, and that gain is counted. One that runs out of steps may have up to 50 meV left. The size correction (after Kumagai and Oba) uses a static permittivity of 10.3 to 11.1 by axis.", "The remaining notes are on the crystal's structure and ground state.", "The gap in r²SCAN+rVV10 is typically 20 to 30% too narrow, by our tests.", "With spin–orbit coupling a gap in r²SCAN+rVV10 is usually too narrow, so it needn't be nearer the real one than the gap without."], "caution": "Some of these results are doubtful; see the notes after them.", "structure": {"cell": {"a": 7.917, "b": 13.709, "c": 7.936, "beta": 109.59}, "sites": [["Mg", "4a", 0, 0.0827, 0], ["Mg", "4a", 0.0044, 0.2496, 0.5006], ["Hg", "4a", 0.0025, 0.4159, 0.9991], ["Te", "4a", 0.3739, 0.0854, 0.1207], ["Te", "4a", 0.3771, 0.253, 0.6286], ["Te", "4a", 0.3832, 0.4161, 0.128]], "relaxed_in": "r²SCAN+rVV10", "starting_structure": "a calculated one from the Alexandria database"}, "values": {"host_band_gap_eV": 2.08, "stable_charges": [2, 1, 0, -1, -2], "transition_levels": [{"charges": "+2/+1", "above_valence_band_eV": 0.31, "below_conduction_band_eV": 1.76}, {"charges": "+1/0", "above_valence_band_eV": 0.63, "below_conduction_band_eV": 1.45}, {"charges": "0/-1", "above_valence_band_eV": 1.51, "below_conduction_band_eV": 0.56}, {"charges": "-1/-2", "above_valence_band_eV": 1.53, "below_conduction_band_eV": 0.54}], "formation_energy_with_fermi_level_at_valence_band_top_eV": {"+2": 0.71, "+1": 1.02, "0": 1.65, "-1": 3.16, "-2": 4.7}, "formation_energy_with_fermi_level_in_mid_gap_eV": 1.65, "growth_for_these_energies": {"favours_the_defect": "most", "chemical_potentials_from_elements_at_0_K_eV": {"Te": -0.09, "Hg": -0.23}, "in_equilibrium_with": ["the phases into which the crystal would decompose, in its place", "solid HgTe from the Materials Project", "solid MgTe from the Materials Project", "solid MgTe₂ from the Materials Project"]}, "opposite_growth": {"chemical_potentials_from_elements_at_0_K_eV": {"Te": -0.32, "Hg": 0.0}, "in_equilibrium_with": ["the phases into which the crystal would decompose, in its place", "elemental Hg", "solid HgTe from the Materials Project"], "adds_to_formation_energy_eV": 0.47}, "unpaired_electrons": {"+2": 0, "+1": 1, "0": 0, "-1": 1, "-2": 0}, "capture_of_a_carrier": {"charge_before": 1, "captures": "electron", "zero_phonon_line_eV": 1.45, "relaxation_energy_eV": 0.52, "mean_phonon_energy_meV": 17, "huang_rhys_factor": null, "classical_barrier_to_nonradiative_capture_eV": 0.42, "emission_peak_if_radiative_eV": 0.93, "emission_width_at_300_K_eV": 0.39}}, "ground_state": {"method": "r²SCAN+rVV10", "program": "our DFT code", "energy_above_hull_meV_per_atom": 12, "magnetic_order": "none"}, "notes_on_the_results": {"notes": ["Aligned by the mean electrostatic potential, HSE06's valence-band top lies 0.25 eV below r²SCAN+rVV10's, and its conduction-band bottom 0.12 eV above r²SCAN+rVV10's, whose gap is 1.71 eV with the supercell's settings. These values leave out spin–orbit coupling, which narrows the ground state's gap by 0.24 eV. Unless it is said below, a deep level stays put while those edges move, so its depth changes by that edge's shift.", "At a charge of +2, it has 4 Te at 2.90 to 3.03 Å, where Hg had 4 Te at 2.84 Å. At a charge of +1, with one unpaired electron and 87% of the atoms' spin on two Te, it has 4 Te at 2.92 to 3.36 Å, where Hg had 4 Te at 2.84 Å, and lies 0.7 Å off the site. At a charge of 0, it has 3 Te at 2.90 to 2.99 Å, where Hg had 4 Te at 2.84 Å (of which 1 Te is now 3.75 Å away), and lies 1.0 Å off the site. At a charge of −1, with one unpaired electron and 58% of the atoms' spin on one Te, it has 3 Te at 2.86 to 3.37 Å and 1 Mg at 3.02 Å, where Hg had 4 Te at 2.84 Å (of which 1 Te is now 3.83 Å away), and lies 1.4 Å off the site, and one Te atom has moved 1.0 Å away from the defect's site. At a charge of −2, it has 2 Te at 2.83 to 3.17 Å and 2 Mg at 2.88 to 2.95 Å, where Hg had 4 Te at 2.84 Å (of which 2 Te are now 3.89 Å away), and lies 1.8 Å off the site, and one Te atom has moved 1.4 Å away from the defect's site.", "These energies put the crystal 12 meV per atom above its competing phases of other formulas, which is within the functional's error, so it is taken as level with them, which narrows the chemical potentials' range or fixes them.", "At a charge of +1 the defect can capture an electron from the conduction-band bottom, which frees 1.45 eV. The atoms then move, by 18.4 amu^½ Å in mass-weighted distance, and give 0.52 eV to phonons, so the emission peaks at 0.93 eV. Of that relaxation, 0.10 eV is the correction for the cell's size, mostly for the ions' polarisation beyond it. The motion and its forces are only those within the cell. By the forces that set off that motion, the phonons' mean energy is 17 meV, and so the Huang–Rhys factor is 30. That makes the band 0.22 eV wide at half its height in the cold, and 0.39 eV at 300 K. The two states' parabolas cross 0.42 eV up, which is the classical barrier to capture without light. Any error in HSE06's gap passes into these energies. Stiff modes rule the phonons' mean energy, and far softer ones the atoms' motion, so that Huang–Rhys factor can't be trusted. In our tests in GaN, this method's emission peaks were 0.15 to 0.9 eV too low.", "The charge −1 is stable by only 0.01 eV, which is within this method's error, so it may not be stable at all. Only the nearest neighbours are listed, so longer bonds may be left out."]}, "run_times": {"this_property": ["Our DFT code, r²SCAN single point, 2 runs (12 atoms): 13 s (3×3×3 k-mesh) and 30 s (96 k-points) on 4 vCPUs (AMD EPYC).", "Our DFT code, r²SCAN single point with band energies (12 atoms, 3×3×3 k-mesh, bands at 80 k-points): 18 s on 16 vCPUs (AMD EPYC).", "Our DFT code, r²SCAN single point with band energies, 4 runs (12 atoms): from 15 s (3×3×3 k-mesh, bands at 8 k-points) to 34 s (60 k-points, bands at 4 k-points) on 4 vCPUs (AMD EPYC), summing to 85 s.", "Our DFT code, HSE06 single point with band energies (12 atoms, 3×3×3 k-mesh, bands at 3 k-points): 2.5 min on 16 vCPUs (AMD EPYC).", "Our DFT code, r²SCAN DFPT Γ-point phonons, permittivity and Born charges with their ground state (12 atoms, 36 k-points, 6×6×6 k-mesh for the density and further k-points of its own for the field's response): 3.6 min on 16 vCPUs (AMD EPYC).", "pydefect, finite-size charge corrections, 25 runs: 2 to 3 s each on 4 vCPUs, summing to 71 s.", "Its runs, timed or not, include those on the perfect crystal, and any on an element, but not those behind its hull of competing phases."]}}